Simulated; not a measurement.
{"formula": "Np2Se5", "space_group": "P4_2/nmc", "property": "surface energy and work function", "of": {"face": "(1 0 0)", "termination": "Se, with Np2Se3 at 1.42 Å beneath it as cut"}, "method": {"name": "r²SCAN on a slab", "program": "dft", "known_error": "In our r²SCAN tests on four faces of Fe and Ni, work functions were 0.25 to 1.0 eV too low, and Fe's mean surface energy matched measurement; other magnets' are untested."}, "notes": ["The slab was started in the crystal's magnetic order, and no other was tried at the face.", "Its f electrons can settle in other orbitals than the crystal's, which isn't checked directly. In our tests that moved a metal's surface energy by about 0.1 J/m², and made an oxide's far too high.", "The surface stress is rough: in our test on one face of a metal, it went from 0.8 to 1.9 N/m with the mesh and the thickness.", "The moments are sizes, for each element's outermost atoms, however deep those lie. Each is within a sphere whose radius is about 0.4 of its atom's shortest bond, so a change in that bond at the face changes the value by that alone.", "The cut isn't flat, but goes round some atoms.", "The cut breaks 16.7 Np–Se (2.96 to 3.09 Å) and 3.3 Se–Se (2.66 Å) bonds per nm², for the two new faces together.", "The slab is bare and stoichiometric. A learned potential (PET-OMat) chose its cut and starting positions, from which r²SCAN relaxed it. A reconstruction may have been missed, and no other thickness was tried.", "The values leave out spin–orbit coupling.", "The remaining notes are on the crystal's structure and ground state.", "A partly filled 5f shell has several states in r²SCAN, and a calculation can end in one that is up to 0.1 eV per atom above the lowest, with another gap and another ranking of the magnetic orders.", "The ground state's moments on neptunium are the spins alone, without the orbital moments that spin–orbit coupling brings. The real moments on neptunium, and their order, may be quite different, or they may vanish.", "r²SCAN puts the filled 5f levels of neptunium too high and the empty ones too low, which can close a gap, and then makes its magnetic order unreliable.", "r²SCAN can give a metal moments that are too large, or that the real one lacks, and can choose the wrong order."], "caution": "Some of these results are doubtful; see the notes after them.", "values": {"surface_energy_J_per_m2": 0.58, "work_function_eV": 5.19, "tensile_surface_stress_averaged_over_directions_N_per_m": 1.7, "outer_atoms_move_out_from_slab_middle_A": {"Se": -0.34}, "moment_within_spheres_of_topmost_atoms_μB": {"Np": 3.33}, "their_moment_within_spheres_in_the_crystal_μB": {"Np": 3.48}}, "structure": {"origin_choice": 2, "cell": {"a": 5.489, "c": 10.925}, "sites": [["Np", "4d", 0.25, 0.25, 0.1493], ["Se", "2a", 0.75, 0.25, 0.75], ["Se", "8g", 0.25, 0.508, 0.8969]], "relaxed_in": "r²SCAN", "starting_structure": "a measured one from the Crystallography Open Database", "slab": {"atoms": 28, "thickness_A": 11.0, "surface_cell": {"a": 5.49, "b": 10.93, "gamma": 90.0}}}, "ground_state": {"method": "r²SCAN", "program": "dft", "energy_above_hull_meV_per_atom": 13, "magnetic_order": "ferromagnetic", "kind_of_order_is_decided_in_this_method": false}, "notes_on_the_results": {"notes": ["The final run, on a finer mesh than the relaxation's, leaves forces of up to 0.18 eV/Å, so the moves are rough.", "Another cut of this face, which the learned potential puts about as low or lower, wasn't calculated to the end or failed a check.", "The remaining notes are on the crystal's structure and ground state.", "The magnetic order is undecided, since the states that were compared may fill their orbitals differently."]}, "run_times": {"this_property": ["The learned potential PET-OMat, first guess at the structure, which DFT may not use (14 atoms): 10 s on 4 vCPUs (AMD EPYC).", "The learned potential PET-OMat, screening and relaxations of candidate slabs, 3 runs (at most 96 atoms): from 42 s (1 face) to 2.8 min (12 faces) on 16 vCPUs (Intel Xeon), summing to 4.5 min.", "r²SCAN relaxation in a fixed cell, 2 runs (spin-polarised, cell with vacuum): 4.1 min (14 atoms, 49 k-points, 10 steps) and 41 min (42 atoms, 21 k-points, 6 steps) on 16 vCPUs (AMD EPYC).", "r²SCAN relaxation in a fixed cell (28 atoms, 28 k-points, spin-polarised, cell with vacuum, 8 steps): 1.8 h on 32 vCPUs (AMD EPYC).", "r²SCAN single point, 5 runs (spin-polarised): from 91 s (14 atoms, 600 k-points) to 40 min (42 atoms, 50 k-points, cell with vacuum) on 16 vCPUs (AMD EPYC), summing to 52 min.", "r²SCAN single point (28 atoms, 50 k-points, spin-polarised, cell with vacuum): 56 min on 32 vCPUs (Intel Xeon).", "r²SCAN relaxation in a fixed cell, with its SCF unconverged, 3 runs (spin-polarised, cell with vacuum): from 11 min (28 atoms, 28 k-points) to 2.4 h (56 atoms, 14 k-points) on 16 vCPUs, summing to 3.4 h.", "r²SCAN single point, with its SCF unconverged (28 atoms, 50 k-points, spin-polarised, cell with vacuum): 15 min on 16 vCPUs (AMD EPYC).", "r²SCAN relaxation in a fixed cell, out of memory (56 atoms, 14 k-points, spin-polarised, cell with vacuum): 5 s on 32 vCPUs (Intel Xeon).", "Together these used 173 vCPU-hours.", "These runs were for 4 cuts of its faces together."]}}